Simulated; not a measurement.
{"formula": "Ca8InGa2", "space_group": "Immm", "property": "plasma frequency and Fermi velocity", "method": {"name": "r²SCAN", "program": "The DFT code and BoltzTraP2 26.3.1", "known_error": "In our tests on 28 metals, its plasma frequencies missed the measured ones by 13% in the median and were mostly too high, most of all in the magnets Fe and FeSn, at 1.7 and 2.6 times the measured."}, "notes": ["BoltzTraP2 interpolated the bands from 112 irreducible k-points. The sums over the Fermi surface are at 300 K, without spin–orbit coupling. The plasma frequency is Drude's, unscreened. All electrons are taken to have one mean free path λ, which isn't calculated. Correlations that make electrons heavier are left out.", "These are the figures of the magnetic order that is given, and can change much with that order."], "caution": "The crystal's structure or ground state is in some doubt; see the notes after the results.", "values": {"plasma_frequency_eV": 1.75, "rms_fermi_velocity_1e5_m_per_s": 3.51, "resistivity_times_mean_free_path_1e-16_ohm_m2": 60.2, "lowest_plasma_frequency_eV": 1.48, "highest_plasma_frequency_eV": 2.04, "resistivity_times_mean_free_path_along_best_axis_1e-16_ohm_m2": 40.4, "resistivity_times_mean_free_path_along_worst_axis_1e-16_ohm_m2": 85.5, "spin_polarisation_of_current_percent": 15}, "structure": {"cell": {"a": 5.205, "b": 8.234, "c": 15.864}, "sites": [["Ca", "4g", 0, 0.3024, 0], ["Ca", "4i", 0, 0, 0.1503], ["Ca", "8l", 0, 0.2181, 0.3395], ["In", "2b", 0, 0.5, 0.5], ["Ga", "4j", 0.5, 0, 0.3121]], "relaxed_in": "r²SCAN", "starting_structure": "a calculated one from the Alexandria database"}, "ground_state": {"method": "r²SCAN", "program": "dft", "energy_above_hull_meV_per_atom": 71, "magnetic_order": "ferromagnetic", "kind_of_order_is_decided_in_this_method": false}, "notes_on_the_results": {"notes": ["The plasma frequency is 2.04 eV along a, 1.67 along b and 1.48 along c, with a root mean square of 1.75.", "The resistivity times λ is 40.4 × 10⁻¹⁶ Ω m² along a, 74.6 along b and 85.5 along c, with a harmonic mean of 60.2.", "The mean plasma frequency is 1.32 eV for the majority spin and 1.14 eV for the minority spin, which add in squares. In these sums the two spins have 0.20 and 0.09 states per eV and atom, with root-mean-square velocities of 3.19 and 4.13 × 10⁵ m/s. With one relaxation time, the current's spin polarisation is 15%, in favour of the majority spin.", "The remaining notes are on the crystal's structure and ground state.", "Another structure of this formula, one from Alexandria in space group C2/m, lies 62 meV per atom below the crystal.", "The magnetic order is undecided, since the lowest states are too close to rank with confidence. DFT often gives a metal weak moments that the real one lacks, so this one's may not be real."]}, "run_times": {"this_property": ["r²SCAN single point with band energies, 3 runs (11 atoms, 300 k-points, spin-polarised): from 39 s (bands at 50 k-points) to 80 s (bands at 320 k-points) on 16 vCPUs (Intel Xeon), summing to 2.9 min.", "BoltzTraP2, band interpolation and Boltzmann transport, 2 runs (11 atoms, 18 bands): 3 s (50 irreducible k-points) and 3 s (112 irreducible k-points) on 4 vCPUs (Intel Xeon).", "Together these used 47 vCPU-minutes."]}}